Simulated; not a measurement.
{"formula": "NaLiZn2F8", "space_group": "C2/m", "property": "refractive index and optical absorption", "method": {"name": "r²SCAN by independent particles, moved to HSE06's gap, without excitons, local fields, phonons or spin–orbit coupling", "program": "dft", "known_error": "We have no test on magnets, and in our tests on 54 other crystals with direct gaps over 1.2 eV, it missed the refractive index measured below the gap by 3% on average."}, "notes": ["The onsets share the error of HSE06's gap. We have no test on such magnets, and in our tests on 44 magnetic insulators of 3d metals HSE06 missed the measured gap by 0.7 eV on average.", "The remaining notes are on the crystal's structure and ground state.", "r²SCAN can choose the wrong magnetic order, or give one to a crystal that really has none."], "caution": "Some of these results are doubtful; see the notes after them.", "structure": {"cell": {"a": 6.934, "b": 6.387, "c": 6.342, "beta": 95}, "sites": [["Na", "2a", 0, 0, 0], ["Li", "2c", 0, 0, 0.5], ["Zn", "4i", 0.4976, 0, 0.7431], ["F", "4i", 0.309, 0, 0.5133], ["F", "4i", 0.3228, 0, 0.0175], ["F", "8j", 0.0017, 0.213, 0.7308]], "relaxed_in": "r²SCAN", "starting_structure": "a calculated one from the Alexandria database"}, "values": {"refractive_index_at_long_wavelengths": 1.89, "electronic_permittivity": 3.57, "refractive_index_at_589_nm": 2.42, "refractive_index_at_589_nm_by_polarisation": {"at 36° from a": 1.56, "at 41° from c": 2.53, "at 4° from b": 2.95}, "birefringence_at_long_wavelengths": 0.689, "birefringence_at_589_nm": 1.397, "abbe_number": null, "onset_of_direct_absorption_at_1_per_μm_eV": 2.31, "onset_above_band_gap_eV": 0.13, "onset_of_direct_absorption_at_10_per_μm_eV": 2.36, "direct_absorption_at_589_nm_per_μm": 0, "efficiency_of_an_ideal_solar_cell_0.5_μm_thick_by_direct_absorption_percent": 15.2}, "ground_state": {"method": "r²SCAN", "program": "dft", "energy_above_hull_meV_per_atom": 46, "magnetic_order": "antiferromagnetic"}, "notes_on_the_results": {"notes": ["Every transition is moved up by 1.42 eV, which makes the least direct gap 2.30 eV, as in HSE06. The band gap in HSE06 is 2.19 eV, and without phonons nothing is absorbed between the two.", "The transition across r²SCAN's least direct gap is forbidden or nearly so: its Kane energy 2|p|²/m is under 0.01 eV. No transition at that point up to 3.0 eV higher has a mean Kane energy of 1 eV. But absorption is strong just above that gap, so the transition across the least direct gap doesn't describe the edge.", "The polarisations' onsets lie close together: their spread, from where one reaches 1 per μm to where all do, is 0.03 eV.", "Up to 9 eV, the mean ε₂, smoothed by 0.1 eV, has peaks of 7.7 at 2.5 eV and 5.7 at 4.3 eV.", "The mean index doesn't rise from 656 nm to 486, where it is 2.22 and 1.94, so it has no Abbe number.", "Sunlight (AM1.5G) offers 10.8 mA/cm² above the band gap of 2.19 eV, of which a film 500 nm thick on a mirror, with no reflection at its front, absorbs 8.8 by direct transitions. With only the radiative loss of a perfect absorber with that gap, a film's efficiency would be 15.2%. That is as uncertain as the absorption near the edge.", "The shift exceeds the gap that it corrects, so the strength of the absorption near the edge is uncertain. Where that absorption is strong, the index is uncertain too, even at long wavelengths. In a magnet one shift for all transitions is crude, and those within an ion's own shell, which colour many such crystals, are missing. Its magnetic order, with its orbitals, has less symmetry than the given structure, and so adds to any difference between polarisations. Domains, or warmth, would average that part out.", "The remaining notes are on the crystal's structure and ground state.", "In its magnetic order, a distortion shifts atoms by up to 0.02 Å, which is averaged out in the structure that is given.", "Where a spin is spread over several atoms, as here, the gap in r²SCAN was typically about half of HSE06's in our tests."]}, "run_times": {"this_property": ["HSE06 single point with band energies (24 atoms, 30 k-points, bands at 12 k-points, spin-polarised): 2.4 min on 16 vCPUs (Intel Xeon).", "r²SCAN single point with independent-particle optics (24 atoms, 144 k-points, 72-point k-mesh for the optics, 157 bands, k·p interpolation between the k-points, spin-polarised): 65 s on 16 vCPUs (Intel Xeon).", "r²SCAN single point with independent-particle optics (24 atoms, 144 k-points, 1 k-point for the optics, 30 empty bands, spin-polarised): 66 s on 16 vCPUs (Intel Xeon).", "Together these used 73 vCPU-minutes."]}}